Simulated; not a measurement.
{"formula": "ZnO", "space_group": "P6_3mc", "property": "the gap and the moments in HISS, a hybrid with two range separations", "method": {"name": "a middle-range hybrid, starting from the crystal as relaxed in r²SCAN", "program": "dft", "run_in": "HISS", "in_general": "HISS has exact exchange only at middle range (Lucero et al., 2012). Spin–orbit coupling and zero-point motion are left out. Allowing for those, in our tests it usually beat HSE06 in main-group semiconductors above 1.5 eV (tetrahedral ones mostly within 0.3), copper and silver halides, and wide-gap ionic crystals, though there it stays too narrow. Narrower gaps were too wide, and transition-metal oxides' by up to 3 eV. The DFT code gives the levels and the moments, and our own scripts find the band edges among them.", "caveats": ["The authors of HISS fitted its three parameters partly to the band gaps of a small set of solids, and this crystal may have been among them."]}, "notes": ["The DFT code calculated the crystal as relaxed in r²SCAN, with no atom moved, in HISS, which has exact exchange only at middle range, on PBE: at most 36%, where two electrons are 0.8 Å apart, and none where they meet or are far apart."], "values": {"band_gap_by_HISS_in_eV": 3.45, "excess_of_the_least_direct_gap_over_the_band_gap_by_HISS_in_eV": 0}, "structure": {"cell": {"a": 3.236, "c": 5.21}, "sites": [["Zn", "2b", "1/3", "2/3", 0], ["O", "2b", "1/3", "2/3", 0.3798]], "relaxed_in": "r²SCAN", "starting_structure": "a measured one from the Crystallography Open Database"}, "notes_on_the_results": {"notes": ["Band gap (HISS): 3.45 eV, direct, at Γ. r²SCAN's own gap is 1.24 eV, and direct."]}, "run_times": {"this_calculation": ["HISS single point with band energies (4 atoms, 405 k-points, bands at 1 k-point): 18 s on 16 vCPUs (Intel Xeon)."]}}